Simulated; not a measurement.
{"formula": "Fe3Pt13", "space_group": "Amm2", "property": "magnetic moments under pressure", "method": {"name": "r²SCAN, from cells of slightly less and more volume with the shape and atoms relaxed, at 0 K", "program": "dft", "known_error": "In our tests of r²SCAN on three strongly magnetic metals, the net moment's fall with pressure was within 12% of the measured one in two of them, but three times too small in YFe₂, and in 29 crystals whose d ln m/d ln V was 1 or more, another meta-GGA found no magnetic order in half, and typically differed by a factor of two in the rest."}, "notes": ["The values leave out spin–orbit coupling.", "The remaining notes are on the crystal's structure and ground state.", "r²SCAN puts the magnetic metals Cr, Fe and Co too low in energy beside many of their compounds, so one that has been made can seem unstable, most of all where that element is among its competing phases.", "r²SCAN can give a metal moments that are too large, or that the real one lacks, and can choose the wrong order."], "structure": {"cell": {"a": 5.512, "b": 9.117, "c": 9.503}, "sites": [["Fe", "2a", 0, 0, 0], ["Fe", "4c", 0.2467, 0, 0.2535], ["Pt", "2a", 0, 0, 0.4978], ["Pt", "2b", 0.5, 0, 0.014], ["Pt", "2b", 0.5, 0, 0.4958], ["Pt", "4c", 0.249, 0, 0.757], ["Pt", "4d", 0, 0.2441, 0.3355], ["Pt", "4e", 0.5, 0.2428, 0.3344], ["Pt", "8f", 0.2467, 0.2399, 0.0859]], "relaxed_in": "r²SCAN", "starting_structure": "a calculated one from the Alexandria database"}, "values": {"log_moment_slope_with_log_volume": 0.43, "hydrostatic_bulk_modulus_GPa": 244}, "ground_state": {"method": "r²SCAN", "program": "dft", "energy_above_hull_meV_per_atom": 96, "magnetic_order": "ferromagnetic"}, "notes_on_the_results": {"notes": ["With 2% less and more volume (steps of 0.02 in ln V), and the shape and atoms relaxed, in the same magnetic order, the pressure changes by +5.15 and −4.62 GPa, which is a bulk modulus of 244 GPa. Each 1% of volume changes a by 0.33%, b by 0.35% and c by 0.31%.", "The integral of the spin density's size, which is 1.02 μB per atom, changes by −0.89% when squeezed and by +0.82% when stretched, so d ln m/d ln V is 0.43. The net moment changes by −0.125 and +0.114 μB per formula unit."]}, "run_times": {"this_property": ["r²SCAN relaxation in a fixed cell, 6 runs (16 atoms, 360 k-points, spin-polarised): from 2.1 min (3 steps) to 3.3 min (4 steps) on 16 vCPUs (Intel Xeon), summing to 17 min."]}}